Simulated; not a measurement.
{"formula": "Y4InAsTe2", "space_group": "P2/m", "property": "orbital make-up of the electronic states", "method": {"name": "r²SCAN+rVV10, with Löwdin's projections of the states", "program": "our DFT code", "known_error": "In our tests on 61 crystals, our DFT code and VASP agreed within 0.05 eV on a centre and 1 point on a share nine times in ten, but another choice of orbitals often changes a share by 10 to 60% of itself, and typically moves a centre by 0.1 eV, or by 0.3 for an early metal's d and 0.7 for a metal's p."}, "notes": ["Our DFT code projects the states on free atoms' orbitals, made orthogonal by Löwdin's method, and our own script averages over energy, so counts and shares are approximate.", "A shell's centre is the mean energy of the middle 80% of its filled states, over all its element's atoms, and its marks are the means around their 10% and 90% points. Its count includes its share of the bonds, so a formally empty shell has one too.", "Energies are from the Fermi level, and states are counted down to −17 eV. A shell may have gaps between its marks, so its centre is a mean and needn't be a level. Weight in a distant band can pull a mark far out, and the centre too.", "Densities of states are of both spins, and are converged to about 5%, except beside narrow peaks and in dips. Those at the Fermi level are averaged over about 0.1 eV, so beside a steep edge they take in its tail.", "The rest of the states lies in shells that aren't named, such as most elements' outer s, or in no orbital, as between the atoms. Most metals' empty p shells aren't projected on, so their neighbours' counts and shares take in part of that weight.", "The d shell of Y is wide enough to take in part of the neighbours' states, so its weight in the filled states and at the Fermi level can be too high.", "These states are calculated without spin–orbit coupling, which would split In 5p and Te 5p."], "structure": {"cell": {"a": 7.493, "b": 4.203, "c": 7.538, "beta": 108.53}, "sites": [["Y", "2m", 0.2642, 0, 0.7764], ["Y", "2n", 0.252, 0.5, 0.2355], ["In", "1a", 0, 0, 0], ["As", "1e", 0.5, 0.5, 0], ["Te", "1f", 0, 0.5, 0.5], ["Te", "1g", 0.5, 0, 0.5]], "relaxed_in": "r²SCAN+rVV10", "starting_structure": "a calculated one from the Alexandria database"}, "values": {"filled_shells": {"Y 4d": {"electrons_per_atom": 2.0, "centre_eV": null, "lower_mark_eV": null, "upper_mark_eV": -0.5}, "In 5s": {"electrons_per_atom": 1.2, "centre_eV": -5.47, "lower_mark_eV": -6.2, "upper_mark_eV": -3.9}, "In 5p": {"electrons_per_atom": 2.5, "centre_eV": -1.15, "lower_mark_eV": -3.9, "upper_mark_eV": -0.4}, "As 4s": {"electrons_per_atom": 1.5, "centre_eV": -11.04, "lower_mark_eV": -11.2, "upper_mark_eV": -10.7}, "As 4p": {"electrons_per_atom": 4.0, "centre_eV": -2.95, "lower_mark_eV": -4.1, "upper_mark_eV": -2.2}, "Te 5s": {"electrons_per_atom": 1.6, "centre_eV": -12.28, "lower_mark_eV": -12.7, "upper_mark_eV": -11.6}, "Te 5p": {"electrons_per_atom": 4.5, "centre_eV": -3.92, "lower_mark_eV": -5.1, "upper_mark_eV": -2.7}}, "states_at_the_fermi_level_per_eV_per_atom": 0.24, "mean_states_per_eV_per_atom_in_ranges_from_the_fermi_level": {"−1.5 to 0 eV": 0.48, "−0.3 to 0 eV": 0.27, "0 to 0.3 eV": 0.24, "0 to 1.5 eV": 0.43}, "shares_at_the_fermi_level_percent": {"Y 4d": 69, "In 5p": 19, "Te 5p": 6, "As 4p": 2, "the rest": 4}, "states_at_the_fermi_level_per_eV_per_atom_of_its_element": {"Y 4d": 0.34, "In 5s": 0.002, "In 5p": 0.37, "As 4s": 0.001, "As 4p": 0.042, "Te 5s": 0.002, "Te 5p": 0.063}}, "ground_state": {"method": "r²SCAN+rVV10", "program": "our DFT code", "energy_above_hull_meV_per_atom": 71, "magnetic_order": "none"}, "notes_on_the_results": {"notes": ["Part of Y 4d lies far down, among the s bands, which pull its lower mark down to −7.9 eV, and can pull its centre too, which comes out at −2.66 eV, so neither is given as a value.", "Within 1.5 eV of the Fermi level the density of states, per eV and atom and averaged over about 0.1 eV, is highest (0.76) at −0.60 eV. It stays above half of that from −1.28 to −0.38 eV. Within 1.5 eV of the Fermi level it is lowest (0.14) at the lower end of that range."]}, "run_times": {"this_property": ["Our DFT code, r²SCAN+rVV10 single point with density of states (8 atoms, 225 k-points, 1,440-point k-mesh for the density of states): 30 s on 16 vCPUs (AMD EPYC)."]}}